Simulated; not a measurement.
{"formula": "K2AgNpCl8", "space_group": "P2/m", "property": "band gap", "method": {"name": "HSE06, without phonons or spin–orbit coupling", "program": "dft", "known_error": "We have no test on such magnets, and in our tests on four magnetic dioxides of actinides HSE06 missed the measured gap by 0.3 eV on average."}, "notes": ["The least direct gap is taken within one spin.", "HSE06 with spin–orbit coupling isn't set up here for magnets.", "Spin–orbit coupling, which is left out, splits a partly filled f shell, and may change this gap markedly.", "Coordinates of k are in the reciprocal axes of the conventional cell.", "The remaining notes are on the crystal's structure and ground state.", "A partly filled 5f shell has several states in r²SCAN, and a calculation can end in one that is up to 0.1 eV per atom above the lowest, with another gap and another ranking of the magnetic orders.", "The ground state's moments on neptunium are the spins alone, without the orbital moments that spin–orbit coupling brings. The real moments on neptunium, and their order, may be quite different, or they may vanish.", "r²SCAN puts the filled 5f levels of neptunium too high and the empty ones too low, so the real gap may be much wider than r²SCAN's, as it was by 1.5 to 2 eV in our tests of three dioxides.", "The ground state's two gaps alone don't show whether spin–orbit coupling has inverted the bands.", "r²SCAN+rVV10 can choose the wrong magnetic order, or give one to a crystal that really has none."], "caution": "The crystal's structure or ground state is in some doubt; see the notes after the results.", "values": {"band_gap_eV": 1.36, "gap_type": "between opposite spins", "valence_top_at": "zone-boundary point k = (0.5, 0.5, −0.5)", "conduction_bottom_at": "Γ", "least_direct_gap_eV": 1.53, "least_direct_gap_at": "zone-boundary point k = (0, 0, 0.5)", "band_gap_with_spin_orbit_eV": null}, "structure": {"cell": {"a": 6.53, "b": 8.268, "c": 6.681, "beta": 93.55}, "sites": [["K", "2i", 0, 0.2375, 0], ["Ag", "1g", 0.5, 0, 0.5], ["Np", "1h", 0.5, 0.5, 0.5], ["Cl", "2m", 0.3074, 0, 0.1878], ["Cl", "2n", 0.2906, 0.5, 0.1594], ["Cl", "4o", 0.266, 0.2672, 0.6241]], "relaxed_in": "r²SCAN+rVV10", "starting_structure": "a calculated one from the Alexandria database"}, "ground_state": {"method": "r²SCAN+rVV10", "program": "dft", "energy_above_hull_meV_per_atom": 79, "band_gap_eV": 0.28, "band_gap_with_spin_orbit_eV": 0.18, "magnetic_order": "ferrimagnetic", "kind_of_order_is_decided_in_this_method": false}, "notes_on_the_results": {"notes": ["The valence top is in the minority spin, and the conduction bottom in the other.", "The remaining notes are on the crystal's structure and ground state.", "The crystal's relaxation moved far from the starting structure.", "The magnetic order is undecided, since the lowest states are too close to rank with confidence."]}, "run_times": {"this_property": ["HSE06 single point with band energies, 2 runs (12 atoms, 24 k-points, bands at 5 k-points, spin-polarised): 6.0 to 8.7 min each on 16 vCPUs (Intel Xeon).", "PBEsol+U single point, 2 runs (12 atoms, 8 k-points, spin-polarised): 18 to 32 s each on 4 vCPUs (Intel Xeon).", "PBEsol+U search for the lowest filling of the orbitals (12 atoms, 8 k-points, spin-polarised, light settings): 3.6 min on 4 vCPUs (Intel Xeon).", "Together these used 4.2 vCPU-hours."]}}